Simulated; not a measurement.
{"formula": "DyPtSb", "space_group": "F-43m", "property": "surface energy and band edges", "of": {"face": "(1 0 0)", "termination": "half a plane of Pt, with DySb at 1.64 Å beneath it as cut"}, "method": {"name": "r²SCAN on a slab, with HSE06 for the band edges that are marked so", "program": "our DFT code", "known_error": "In our tests on ten faces, ionisation energies were on average 0.4 eV off in HSE06 and 0.8 in r²SCAN, and up to 1.1 and 1.7 too low (MgO), and seven faces' affinities 0.3 and 0.4 eV off on average, and up to 0.9 and 1.2; the surface energy is untested."}, "notes": ["The band edges given are the crystal's own.", "The surface stress is rough: in our test on one face of a metal, it went from 0.8 to 1.9 N/m with the mesh and the thickness.", "The cut leaves half of one plane on each side, and a face that ends in a whole plane can have very different values.", "The cut breaks 9.3 Dy–Pt (2.84 Å), 9.3 Dy–Sb (3.28 Å) and 9.3 Pt–Sb (2.84 Å) bonds per nm², for the two new faces together.", "The band edges leave out the 4f levels of Dy, which may really lie in the gap and set the ionisation energy or the affinity.", "The slab is bare and stoichiometric. A learned potential (PET-OMat) chose its cut and starting positions, from which r²SCAN relaxed it, with its middle held. A reconstruction may have been missed.", "The remaining notes are on the crystal's structure and ground state.", "Dy is calculated as trivalent, with its 4f electrons held in the core, so their moment and levels are left out. Its PAW file is pslibrary's, regenerated with an added f projector that was set by agreement with VASP.", "The ground state's band edges weren't searched for again with spin–orbit coupling, so its gap with that may be too wide. The ground state's two gaps alone don't show whether spin–orbit coupling has inverted the bands.", "With spin–orbit coupling a gap in r²SCAN is usually too narrow, unless the bands are inverted, so it needn't be nearer the real one than the gap without.", "The ground state's values with spin–orbit coupling are our DFT code's without it, plus the changes that VASP finds in r²SCAN, since our DFT code can't add it with our PAW files that hold 4f electrons in the core."], "caution": "Some of these results are doubtful; see the notes after them.", "structure": {"cell": {"a": 6.568}, "sites": [["Dy", "4a", 0, 0, 0], ["Pt", "4c", 0.25, 0.25, 0.25], ["Sb", "4b", 0.5, 0.5, 0.5]], "relaxed_in": "r²SCAN", "starting_structure": "a calculated one from the Materials Project", "slab": {"atoms": 42, "thickness_A": 23.0, "surface_cell": {"a": 6.57, "b": 6.57, "gamma": 90.0}}}, "values": {"surface_energy_J_per_m2": 1.22, "ionisation_energy_eV": 3.94, "electron_affinity_eV": 3.5, "ionisation_energy_hse06_eV": 3.94, "electron_affinity_hse06_eV": 3.17, "work_function_eV": 3.75, "gap_at_face_eV": 0.0, "tensile_surface_stress_averaged_over_directions_N_per_m": 0.2, "outer_atoms_move_out_from_slab_middle_A": {"Pt": -0.56}}, "ground_state": {"method": "r²SCAN", "program": "our DFT code", "energy_above_hull_meV_per_atom": 0, "magnetic_order_without_4f_moments": "none"}, "notes_on_the_results": {"notes": ["The face has states of its own at the Fermi level. Moments or a larger reconstruction could open a gap and lower the energy.", "HSE06 was run on a mesh that is coarse for a slab with no gap, so its band edges are less sure.", "The values leave out spin–orbit coupling, which takes the crystal's gap from 0.44 to 0.20 eV, and can move both band edges. If it inverts the bands, the real face may have states that cross the gap.", "Another cut of this face gives 1.3 J/m², as the mean of its two sides.", "The remaining notes are on the crystal's structure and ground state.", "Without spin–orbit coupling, a narrow gap in r²SCAN of a compound of Sb, Te, Hg or Tl can be too wide as well as too narrow."]}, "run_times": {"this_property": ["The learned potential PET-OMat, first guess at the structure, which DFT may not use (3 atoms): 8 s on 4 vCPUs (AMD EPYC).", "The learned potential PET-OMat, screening and relaxations of candidate slabs, 4 runs (at most 128 atoms): from 21 s (1 face) to 74 s (8 faces) on 16 vCPUs (AMD EPYC), summing to 2.7 min.", "Our DFT code, r²SCAN relaxation in a fixed cell, 17 runs (cell with vacuum): from 15 s (15 atoms, 25 k-points, 6 steps) to 4.2 min (66 atoms, 20 k-points, 4 steps) on 16 vCPUs (AMD EPYC), summing to 24 min.", "Our DFT code, r²SCAN single point, 22 runs: from 24 s (18 atoms, 144 k-points, cell with vacuum) to 7.3 min (66 atoms, 42 k-points, cell with vacuum) on 16 vCPUs (AMD EPYC), summing to 52 min.", "Our DFT code, r²SCAN single point, 16 runs: from 14 s (3 atoms, 441 k-points) to 91 s (3 atoms, 3,024 k-points) on 4 vCPUs (AMD EPYC), summing to 13 min.", "Our DFT code, r²SCAN single point with band energies, 4 runs (cell with vacuum): from 33 s (21 atoms, 49 k-points, bands at 28 k-points) to 6.4 min (66 atoms, 42 k-points, bands at 17 k-points) on 16 vCPUs (AMD EPYC), summing to 10 min.", "Our DFT code, r²SCAN single point with band energies, 2 runs (3 atoms, bands at 1 k-point): 5 s (6×6×6 k-mesh) and 5 s (7×7×7 k-mesh) on 4 vCPUs (AMD EPYC).", "Our DFT code, HSE06 single point, 5 runs: from 10 s (3 atoms, 6×6×6 k-mesh) to 84 min (30 atoms, 16 k-points, cell with vacuum) on 16 vCPUs (AMD EPYC), summing to 2.4 h.", "Our DFT code, HSE06 single point, 2 runs (48 atoms, 9 k-points, cell with vacuum): 56 to 73 min each on 32 vCPUs (AMD EPYC).", "Together these used 131 vCPU-hours.", "These runs were for 7 cuts of its faces together."]}}